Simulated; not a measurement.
{"formula": "NiTa2O6", "space_group": "P4_2/mnm", "property": "relaxed structure and ground state", "method": {"name": "BEEF-vdW", "program": "VASP 6.6.1", "in_general": "The crystal is relaxed with density functional theory in VASP, a plane-wave PAW code, using BEEF-vdW, a nonlocal van der Waals functional that was trained on molecules, solids and surfaces, with spin. DFT starts from a learned potential's guess (PET-MAD or PET-OMat) where that lies near the starting structure, and from the starting structure too where the guess goes far. A few collinear magnetic orders are tried wherever a moment survives, and the relaxation keeps the starting symmetry unless such an order lowers it. All this is at 0 K, for perfectly ordered crystals, without zero-point energy, spin–orbit coupling or a Hubbard U. VASP gives the energies, forces and stresses, and our own optimiser moves the atoms and the cell, with the stress corrected for the finite cutoff."}, "values": {"volume_Å3_per_atom": 11.7, "density_g_per_cm3": 8.14, "formation_energy_eV_per_atom": -2.379, "band_gap_eV": 1.63, "least_direct_gap_eV": 1.65, "magnetic_order": "antiferromagnetic", "net_spin_moment_μB_per_formula_unit": 0.0, "largest_atomic_spin_moment_μB": 1.58}, "structure": {"cell": {"a": 4.793, "c": 9.17}, "sites": [["Ni", "2a", 0, 0, 0], ["Ta", "4e", 0, 0, 0.3309], ["O", "4f", 0.3111, 0.3111, 0], ["O", "8j", 0.2965, 0.2965, 0.3246]], "relaxed_in": "BEEF-vdW", "starting_structure": "a measured one from the Crystallography Open Database", "before_relaxation": {"space_group": "P4_2/mnm", "cell": {"a": 4.722, "c": 9.15}, "sites": [["Ni", "2a", 0, 0, 0], ["Ta", "4e", 0, 0, 0.3316], ["O", "4f", 0.307, 0.307, 0], ["O", "8j", 0.297, 0.297, 0.327]]}}, "measured": ["Measured at an unlisted temperature: a = 4.722 Å and c = 9.150 Å (Müller-Buschbaum and Wichmann, Zeitschrift für anorganische und allgemeine Chemie, 1986; COD 2002356). The relaxed volume is 3.3% larger. In the measured cell, the relaxed fractional coordinates put every atom within 0.03 Å of its measured place."], "notes_on_the_results": {"notes": ["Relaxed NiTa₂O₆: space group P4_2/mnm, 18 atoms in the primitive cell, 11.70 Å³ per atom, 8.14 g/cm³", "Neighbours: Ni has 6 O (2 at 2.11 and 4 at 2.12 Å) [NiO₆ octahedron, angles 81 to 99°]. Ta has 6 O (2 at 1.98 and 4 at 2.01 Å) [TaO₆ octahedron, angles 79 to 96°]. O1 has 2 Ta at 2.01 Å and 1 Ni at 2.11 Å. O2 has 2 Ta at 1.98 and 2.01 Å and 1 Ni at 2.12 Å. The shortest Ni–Ta distance is 3.03 Å and Ta–Ta 3.10 Å.", "Formation energy: −2.379 eV per atom, from ferromagnetic fcc Ni (space group Fm-3m), bcc Ta (space group Im-3m) and O₂ molecules.", "Magnetism: antiferromagnetic, with no net moment. Spins are opposed in half of the Ni–Ni pairs at 4.79 Å and in half at 5.70 Å. The spins form (100) layers 2.4 Å apart, two up and two down. The moments within atomic spheres, whose radii are about 0.4 of each atom's shortest bond and so grow with it, are Ni ±1.58, O1 ±0.03, O2 ±0.05 μB.", "This is the lowest state found from six collinear starts. On the structure relaxed from parallel spins, rougher runs with fewer k-points give the states these energies in meV per Ni, by the share of Ni–Ni pairs that are opposed: this order (half at 4.79 Å and half at 5.70 Å), −10.9; none at 4.79 Å and half at 5.70 Å, −0.2; none at 4.79 Å and all at 5.70 Å, −0.1; parallel, 0; all at 4.79 Å and half at 5.70 Å, +0.4. With the full k-points, and relaxed only where that promised a gain, this state lies 10.8 meV per Ni below parallel spins. Relaxing this order promised next to no gain, so its structure is the one to which the parallel start relaxed. The list leaves out the state without moments, which lies at +1023.", "Band gap (BEEF-vdW): 1.63 eV, indirect. The least direct gap is 1.65 eV. That is in the zone of the magnetic cell, which is twice as large as the crystal's primitive cell and folds its bands."]}, "run_times": {"this_calculation": ["VASP, BEEF-vdW single point, 12 runs: from 36 s (18 atoms, 32 k-points, light settings) to 17 min (36 atoms, 64 k-points, spin-polarised) on 32 vCPUs, summing to 49 min.", "The learned potential PET-OMat, finite-difference Hessian to precondition DFT's relaxation (18 atoms): 14 s on 4 vCPUs (Intel Xeon).", "VASP, BEEF-vdW relaxation (18 atoms, 32 k-points, spin-polarised, 3 steps): 4.5 min on 32 vCPUs (Intel Xeon).", "VASP, BEEF-vdW single point with band energies (36 atoms, 64 k-points, bands at 97 k-points, spin-polarised): 36 min on 32 vCPUs (Intel Xeon).", "Together these used 48 vCPU-hours."]}}